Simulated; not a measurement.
{"formula": "GeO2", "space_group": "P3_121", "property": "a dopant's or impurity's charge states, levels and formation energy", "of": {"defect": "Mo on Ge's site"}, "series": ["Guests on Ge's site in GeO2 (P3_121)", "Mo on Ge's site in different crystals"], "results": {"r²SCAN": {"method": {"name": "r²SCAN supercell at one k-point, searched from several starting structures in PBEsol, corrected for its size, and set against HSE06's band edges, with the energies of the states that are stable or nearly so from a larger supercell of 162 atoms", "program": "VASP 6.6.1 for the supercells and the alignment of the band edges, and our DFT code for the host's permittivities, gap in HSE06 and competing phases, with our own scripts for the search, the relaxations and the size correction", "known_error": "As it's run here, against 33 measured levels of 4d and 5d metals on a site (21 in Si or Ge), this method was 0.18 eV off on average, or 14% of the gap (35% at worst), and mostly too high, where guessing mid-gap is 26% off. Any that it didn't find in the gap (5) count as at its edge. That passed our mark. The tests of the method as it's run here weren't blind: the calculation, and our rules for which values count, were refined after results on those cases had been seen, though nothing was fitted to them. Formation energies were checked only for 8 interstitial 3d metals in Si, and were 0.43 eV (16%) from measured ones on average, and mostly too low.", "formation_energies": "They are VASP's, all raised by 0.17 eV, which is our DFT code's difference from it on single points at a charge of +2, each with its own elements. That is because VASP's PAW files here are lighter."}, "values": {"host_band_gap_in_HSE06_eV": 5.49, "stable_charges": [2, 1, 0], "further_charges_may_be_stable": true, "transition_levels": [{"charges": "+2/+1", "above_valence_band_eV": 2.87, "below_conduction_band_eV": 2.61}, {"charges": "+1/0", "above_valence_band_eV": 4.11, "below_conduction_band_eV": 1.38}], "formation_energy_with_fermi_level_at_valence_band_top_eV": {"+2": -4.84, "+1": -1.96, "0": 2.15}, "formation_energy_with_fermi_level_in_mid_gap_eV": 0.65, "growth_for_these_energies": {"favours_the_defect": "most", "chemical_potentials_from_elements_at_0_K_eV": {"Mo": -1.06, "Ge": 0.0}, "in_equilibrium_with": ["solid MoO₂ from the Materials Project"]}, "unpaired_electrons": {"+2": 0, "+1": 1, "0": 2}, "capture_of_a_carrier": {"charge_before": 1, "captures": "hole", "zero_phonon_line_eV": 2.87, "relaxation_energy_eV": 1.13, "mean_phonon_energy_meV": 91, "huang_rhys_factor": 12.5, "classical_barrier_to_nonradiative_capture_eV": 0.67, "emission_peak_if_radiative_eV": 1.74, "emission_width_at_300_K_eV": 0.78}}, "bader_charges": {"method": "Bader's partition of r²SCAN's density in our DFT code, on VASP's structures and spins, in units of e. They are usually much smaller than formal charges.", "by_the_cell's_charge": {"+2": {"guest": 2.84, "atom_that_it_replaces": 2.53, "nearest_neighbours": [{"element": "O", "count": 4, "mean_charge": -1.02, "in_the_perfect_crystal": -1.27}]}, "+1": {"guest": 2.56, "atom_that_it_replaces": 2.53, "nearest_neighbours": [{"element": "O", "count": 4, "mean_charge": -1.1, "in_the_perfect_crystal": -1.27}]}, "0": {"guest": 2.27, "atom_that_it_replaces": 2.53, "nearest_neighbours": [{"element": "O", "count": 4, "mean_charge": -1.18, "in_the_perfect_crystal": -1.27}]}}}, "second_code": {"method": "Our DFT code repeated the stable states in r²SCAN as single points on VASP's structures and spins, with its own PAW files and its own energies of the elements. It then searched each for a lower electronic state, with the spin free and the atoms held. The structures, the band edges, any change in a larger supercell and any hydrogen-like estimate are taken from the first calculation, so those aren't checked.", "levels_above_valence_band": {"(+2/+1)": {"VASP_eV": 2.87, "dft_eV": 2.84, "difference_as_percent_of_the_gap": -0.7}, "(+1/0)": {"VASP_eV": 4.11, "dft_eV": 4.06, "difference_as_percent_of_the_gap": -0.9}}, "formation_energy_from_the_elements_in_mid_gap": {"dft_eV": -0.41, "difference_as_percent": 29.9}, "search_by_charge": {"+2": "It found no state more than 0.05 eV lower.", "+1": "It found no state more than 0.05 eV lower.", "0": "It found no state more than 0.05 eV lower."}}, "g0w0": {"method": "Our DFT code ran G₀W₀ from r²SCAN, without spin–orbit coupling, on the host's own cell, with a k-mesh of 3×3×3, and on the defect's closed shells, with the supercell's 72 sites and one k-point. A closed shell's quasiparticle gives the level with the atoms held, and our own code corrects that for the cell's size, taking its charge as a point. VASP's energy of the relaxation that follows is added where an electron leaves, and subtracted where one arrives. A level that takes several electrons at once is the mean of its steps. These levels weren't converged in the cell's size or checked against measurements, and a d or f level can depend strongly on the functional from which G₀W₀ starts.", "host's_gap_eV": 6.73, "levels": {"(+2/+1)": {"r²SCAN's_level_as_percent_of_HSE06's_gap": 52, "G₀W₀'s_level_above_its_valence_band_eV": 3.25, "as_percent_of_its_gap": 48, "steps": [{"from_charge": 2, "to_charge": 1, "G₀W₀'s_level_with_the_atoms_held_eV": 4.33, "r²SCAN's_relaxation_energy_eV": 1.03, "change_in_a_larger_supercell_eV": -0.06}]}}}}, "HSE06": {"method": {"name": "HSE06 supercell at one k-point, with the atoms relaxed from where r²SCAN left them after a search in PBEsol, and corrected for its size, with r²SCAN's changes of energy in a larger supercell of 162 atoms", "program": "Our DFT code, after the semilocal runs in VASP 6.6.1, with our own scripts for the search, the relaxations and the size correction", "known_error": "As it's run here, against 33 measured levels of 4d and 5d metals on a site (21 in Si or Ge), this method was 0.12 eV off on average, or 10% of the gap (32% at worst), and mostly too high, where guessing mid-gap is 26% off. Any that it didn't find in the gap (6) count as at its edge. That passed our mark. The tests of the method as it's run here weren't blind: the calculation, and our rules for which values count, were refined after results on those cases had been seen, though nothing was fitted to them."}, "values": {"host_band_gap_eV": 5.59, "stable_charges": [2, 1, 0], "further_charges_may_be_stable": true, "transition_levels": [{"charges": "+2/+1", "above_valence_band_eV": 2.64, "below_conduction_band_eV": 2.95}, {"charges": "+1/0", "above_valence_band_eV": 3.9, "below_conduction_band_eV": 1.68}], "capture_of_a_carrier": {"charge_before": 2, "captures": "electron", "zero_phonon_line_eV": 2.95, "relaxation_energy_eV": 1.18, "mean_phonon_energy_meV": 101, "huang_rhys_factor": 11.7, "classical_barrier_to_nonradiative_capture_eV": 0.67, "emission_peak_if_radiative_eV": 1.77, "emission_width_at_300_K_eV": 0.83}}}, "DD-RSH-CAM": {"method": {"name": "DD-RSH-CAM supercell at one k-point, with the atoms relaxed from where r²SCAN left them after a search in PBEsol, and corrected for its size, with r²SCAN's changes of energy in a larger supercell of 162 atoms", "program": "Our DFT code, after the semilocal runs in VASP 6.6.1, with our own scripts for the search, the relaxations and the size correction", "known_error": "As it's run here, against 31 measured levels of 4d and 5d metals on a site (21 in Si or Ge), this method was 0.17 eV off on average, or 13% of the gap (32% at worst), and mostly too high, where guessing mid-gap is 25% off. Any that it didn't find in the gap (6) count as at its edge. That passed our mark. It gave no value for 2 more. The tests of the method as it's run here weren't blind: the calculation, and our rules for which values count, were refined after results on those cases had been seen, though nothing was fitted to them."}, "values": {"host_band_gap_eV": 8.38, "stable_charges": [2, 1, 0], "further_charges_may_be_stable": true, "transition_levels": [{"charges": "+2/+1", "above_valence_band_eV": 3.84, "below_conduction_band_eV": 4.54}, {"charges": "+1/0", "above_valence_band_eV": 5.09, "below_conduction_band_eV": 3.29}], "capture_of_a_carrier": {"charge_before": 2, "captures": "electron", "zero_phonon_line_eV": 4.54, "relaxation_energy_eV": 1.27, "mean_phonon_energy_meV": 114, "huang_rhys_factor": 11.1, "classical_barrier_to_nonradiative_capture_eV": 2.11, "emission_peak_if_radiative_eV": 3.27, "emission_width_at_300_K_eV": 0.91}}}}, "formation_energy_from_the_elements_in_mid_gap": {"about": "The guest comes from its element at 0 K, and any atom that it replaces returns to its own, so no compound limits their chemical potentials. The Fermi level is in the middle of HSE06's gap, and each method has its own lowest charge there. The elements have r²SCAN's structures and magnetic orders in each method, but for weak moments and moves worth under 0.05 eV, and any change that r²SCAN found in a larger supercell is added in each. Unless it's noted otherwise, the r²SCAN and rev-vdW-DF2 values are VASP's, shifted by our DFT code's difference from it on single points in r²SCAN. The HSE06 value comes from the same code and supercells as its levels, with no dispersion forces. The rev-vdW-DF2 value comes from single points in VASP on r²SCAN's structures and spins, at each charge within 0.5 eV of the lowest in r²SCAN. HSE06's and rev-vdW-DF2's formation energies haven't been checked against measurements. The charge in mid-gap is +2 in r²SCAN, +1 in HSE06, +2 in rev-vdW-DF2. HSE06's value rests on elemental Mo, and a hybrid is poorly suited to a metal with partly filled d bands.", "r²SCAN": {"program": "VASP, shifted towards our DFT code", "charge": 2, "energy_eV": -0.41}, "HSE06": {"program": "our DFT code", "charge": 1, "energy_eV": -0.03, "by_charge_with_fermi_level_at_valence_band_top_eV": {"+2": -5.46, "+1": -2.82, "0": 1.08}}, "rev-vdW-DF2": {"program": "VASP, shifted towards our DFT code", "charge": 2, "energy_eV": -0.77}, "agreement": {"on_the_sign": "too near zero to tell", "spread_eV": 0.74, "spread_as_percent_of_the_mean_size": 183}}, "explaining_quantities": {"about": "These are for the first supercell, and the charges that came out stable, except those whose energy is only an estimate. Each functional relaxes from the last one's structure, and stops once it's predicted to gain under 8 meV more (16 in r²SCAN, after its first step), so distances may be a few hundredths of an Å off its own minimum, or still the last one's. One k-point can split bonds that should be equal, by as much as 6% for a soft centre in a narrow gap, and so a splitting of that size doesn't show a real distortion. A guest's move off its site may be false too. Orbitals are Kohn–Sham ones at the supercell's one k-point, which misses the band edges, and count from that functional's own valence-band top with no correction for the cell's charge, so they aren't transition levels. The nearest atoms needn't all be bonded.", "host_band_edges_on_r²SCAN's_structure_with_the_mean_potentials_aligned": {"r²SCAN": {"valence_band_top_eV": 0.0, "conduction_band_bottom_eV": 4.24}, "HSE06": {"valence_band_top_eV": -0.88, "conduction_band_bottom_eV": 4.61}}, "host_static_permittivity_in_r²SCAN_principal_values": [5.9, 5.9, 6.0], "r²SCAN": {"moments_and_shares": "within VASP's atomic spheres", "nearest_atoms_of_the_replaced_atom_Å": {"O": [1.76, 1.76, 1.77, 1.77]}, "by_charge": {"+2": {"nearest_atoms_Å": {"O": [1.77, 1.77, 1.77, 1.77]}, "guest_off_its_site_Å": 0.01, "largest_move_of_a_host_atom_Å": 0.24, "the_cell's_moment_μB": 0, "highest_filled_orbital": {"eV": 0.01, "percent_on_the_guest": 0}, "lowest_empty_orbital": {"eV": 2.89, "percent_on_the_guest": 67}}, "+1": {"nearest_atoms_Å": {"O": [1.83, 1.84, 1.84, 1.84]}, "guest_off_its_site_Å": 0.01, "largest_move_of_a_host_atom_Å": 0.14, "the_cell's_moment_μB": 1, "moment_on_the_guest_μB": 0.78, "highest_filled_orbital": {"eV": 2.73, "percent_on_the_guest": 68}, "lowest_empty_orbital": {"eV": 3.42, "percent_on_the_guest": 70}}, "0": {"nearest_atoms_Å": {"O": [1.91, 1.91, 1.91, 1.92]}, "guest_off_its_site_Å": 0.07, "largest_move_of_a_host_atom_Å": 0.23, "the_cell's_moment_μB": 2, "moment_on_the_guest_μB": 1.6, "highest_filled_orbital": {"eV": 3.5, "percent_on_the_guest": 71}, "lowest_empty_orbital": {"eV": 4.57, "percent_on_the_guest": 4}}}}, "HSE06": {"moments_and_shares": "Hirshfeld's and Voronoi's, in our DFT code", "nearest_atoms_of_the_replaced_atom_Å": {"O": [1.74, 1.74, 1.74, 1.74]}, "by_charge": {"+2": {"nearest_atoms_Å": {"O": [1.75, 1.75, 1.75, 1.75]}, "guest_off_its_site_Å": 0.02, "largest_move_of_a_host_atom_Å": 0.23, "the_cell's_moment_μB": 0, "highest_filled_orbital": {"eV": -0.05, "percent_on_the_guest": 0}, "lowest_empty_orbital": {"eV": 4.23, "percent_on_the_guest": 55}}, "+1": {"nearest_atoms_Å": {"O": [1.81, 1.81, 1.82, 1.82]}, "guest_off_its_site_Å": 0.01, "largest_move_of_a_host_atom_Å": 0.14, "the_cell's_moment_μB": 1, "moment_on_the_guest_μB": 0.73, "highest_filled_orbital": {"eV": 2.73, "percent_on_the_guest": 55}, "lowest_empty_orbital": {"eV": 4.84, "percent_on_the_guest": 58}}, "0": {"nearest_atoms_Å": {"O": [1.88, 1.88, 1.89, 1.89]}, "guest_off_its_site_Å": 0.06, "largest_move_of_a_host_atom_Å": 0.23, "the_cell's_moment_μB": 2, "moment_on_the_guest_μB": 1.54, "highest_filled_orbital": {"eV": 3.62, "percent_on_the_guest": 58}, "lowest_empty_orbital": {"eV": 6.15, "percent_on_the_guest": 2}}}}, "DD-RSH-CAM": {"moments_and_shares": "Hirshfeld's and Voronoi's, in our DFT code", "nearest_atoms_of_the_replaced_atom_Å": {"O": [1.71, 1.71, 1.72, 1.72]}, "by_charge": {"+2": {"nearest_atoms_Å": {"O": [1.73, 1.73, 1.73, 1.73]}, "guest_off_its_site_Å": 0.01, "largest_move_of_a_host_atom_Å": 0.22, "the_cell's_moment_μB": 0, "highest_filled_orbital": {"eV": -0.07, "percent_on_the_guest": 0}, "lowest_empty_orbital": {"eV": 6.68, "percent_on_the_guest": 56}}, "+1": {"nearest_atoms_Å": {"O": [1.79, 1.8, 1.8, 1.8]}, "guest_off_its_site_Å": 0.01, "largest_move_of_a_host_atom_Å": 0.13, "the_cell's_moment_μB": 1, "moment_on_the_guest_μB": 0.76, "highest_filled_orbital": {"eV": 2.66, "percent_on_the_guest": 53}, "lowest_empty_orbital": {"eV": 7.28, "percent_on_the_guest": 60}}, "0": {"nearest_atoms_Å": {"O": [1.87, 1.87, 1.88, 1.88]}, "guest_off_its_site_Å": 0.06, "largest_move_of_a_host_atom_Å": 0.23, "the_cell's_moment_μB": 2, "moment_on_the_guest_μB": 1.57, "highest_filled_orbital": {"eV": 3.54, "percent_on_the_guest": 56}, "lowest_empty_orbital": {"eV": 8.97, "percent_on_the_guest": 2}}}}}, "structure": {"host": {"relaxed_in": "r²SCAN", "relaxed_by": "our DFT code", "cell": {"a": 4.988, "c": 5.674}, "sites": [["Ge", "3a", 0.4511, 0, "1/3"], ["O", "6c", 0.093, 0.6968, 0.4232]], "starting_structure": "a measured one from the Crystallography Open Database"}, "defect_in_r²SCAN": {"supercell_vectors_Å": [[-4.988, -8.639, 0.0], [-9.975, 0.0, 0.0], [0.0, 0.0, -11.349]], "the_16_nearest_atoms_from_the_guest_by_charge_Å": {"+2": [["O", -1.0, -1.31, 0.65], ["O", 1.04, -0.54, -1.33], ["O", 1.05, 0.54, 1.32], ["O", -0.99, 1.32, -0.65], ["O", -1.62, -1.68, -2.34], ["O", -1.62, 1.68, 2.34], ["Ge", 1.74, -2.13, -1.96], ["Ge", 1.74, 2.13, 1.96], ["Ge", -0.87, -2.53, 2.08], ["Ge", -0.86, 2.54, -2.07], ["O", 1.46, -3.03, -0.48], ["O", 1.46, 3.04, 0.49], ["O", 0.84, -2.59, 2.4], ["O", 0.85, 2.6, -2.4], ["O", -1.71, 1.7, -3.34], ["O", -1.71, -1.69, 3.35]], "+1": [["O", 1.1, -0.43, -1.4], ["O", 1.09, 0.42, 1.41], ["O", -1.07, 1.4, -0.51], ["O", -1.08, -1.39, 0.53], ["Ge", -0.9, 2.47, -1.97], ["Ge", -0.89, -2.46, 1.99], ["Ge", 1.74, -2.03, -1.93], ["Ge", 1.73, 2.02, 1.95], ["O", -1.63, -1.69, -2.34], ["O", -1.63, 1.68, 2.37], ["O", 1.46, -2.99, -0.47], ["O", 1.46, 2.99, 0.5], ["O", 0.81, 2.6, -2.36], ["O", 0.81, -2.6, 2.39], ["O", -1.7, 1.69, -3.32], ["O", -1.7, -1.7, 3.34]], "0": [["O", 1.11, 0.42, 1.49], ["O", -1.18, -1.39, 0.57], ["O", 1.05, -0.33, -1.57], ["O", -1.08, 1.48, -0.57], ["Ge", 1.72, -1.89, -1.98], ["Ge", -0.88, -2.45, 1.95], ["Ge", 1.73, 2.01, 1.93], ["O", 1.49, -2.89, -0.53], ["Ge", -0.83, 2.52, -1.96], ["O", -1.61, -1.67, -2.37], ["O", -1.6, 1.76, 2.33], ["O", 1.49, 2.99, 0.47], ["O", 0.83, -2.6, 2.37], ["O", 0.86, 2.72, -2.43], ["O", -1.65, -1.72, 3.36], ["O", -1.63, 1.79, -3.37]]}}}, "notes": {"on all the methods": ["Charges from +2 to 0 were calculated, in a supercell of 72 atoms whose images lie 10.0 Å apart. There, at one mean-value k-point, away from Γ, VASP relaxed 24 defect structures with PBEsol, and then, with r²SCAN, the best at each charge that the defect held. A relaxation stops, often at its first step in the second functional, once it is predicted to gain under 4 meV more in the first or 8 meV in the second (16 after its first step), and that gain is counted. One that runs out of steps may have up to 50 meV left. The size correction (after Kumagai and Oba) uses a static permittivity of 5.9 to 6.0 by axis. Of the structures in PBEsol, 12 began from random distortions, at charges of +2, +1 and 0. Where PBEsol left other forms near the best there, the lowest few were relaxed in r²SCAN too. That stage found no clearly lower state that is counted.", "Only the nearest neighbours are listed, so longer bonds may be left out.", "Every value leaves out spin–orbit coupling, which in r²SCAN hardly changes the host's gap.", "The host was relaxed with its symmetry kept. On a coarser k-mesh that both codes took, VASP's gap with the supercell's PAW files differs from our DFT code's in HSE06 by −0.032 eV (−0.6%), and in DD-RSH-CAM by −0.039 eV (−0.5%).", "DD-RSH-CAM's share of exact exchange comes from the electronic permittivity in r²SCAN, and wasn't made self-consistent. Fitted to the screening in the random-phase approximation on r²SCAN's bands, its inverse range is 1.37 Å⁻¹.", "The search can still miss a lower structure. In 91 settled defects of a random sample, twelve further random starting structures at each charge that they held lowered the least energy at some Fermi level by over 0.1 eV in 11, in r²SCAN's first supercell. The median of those falls was 0.4 eV (17% of the gap), and the largest 1.9 eV. Counting unstable charges too, 27 of 424 states fell by over 0.1 eV. This record's values include no such further random structures.", "To scale any error here, 0.1 eV is 1.8% of this crystal's gap in HSE06. The tests and other runs of ours that the methods' notes cite mostly used earlier builds of the programs."], "on r²SCAN": ["Aligned by the mean electrostatic potential, HSE06's valence-band top lies 0.88 eV below r²SCAN's, and its conduction-band bottom 0.37 eV above r²SCAN's, whose gap is 4.24 eV with the supercell's settings. Unless it is said below, a deep level stays put while those edges move, so its depth changes by that edge's shift.", "With r²SCAN, VASP also relaxed the states that are stable or nearly so in a larger supercell, of 162 atoms whose images lie 14.3 Å apart, and corrected them likewise. That changed their energies by +0.06 eV at +2, +0.01 eV at +1 and −0.02 eV at 0. The results include those changes, while the structures and the relaxation that follows a capture are the first cell's. Any other charge takes the change of the nearest one that was repeated. Counting from the valence-band top, the first cell alone gave (+2/+1) at 2.93 eV; (+1/0) at 4.13 eV.", "At a charge of +2, it has 4 O at 1.77 Å, where Ge had 4 O at 1.75 Å. At a charge of +1, with one unpaired electron and 83% of the atoms' spin on one Mo, it has 4 O at 1.84 Å, where Ge had 4 O at 1.75 Å. At a charge of 0, with two unpaired electrons and 86% of the atoms' spin on one Mo, it has 4 O at 1.91 Å, where Ge had 4 O at 1.75 Å.", "At a charge of +1 the defect can capture a hole from the valence-band top, which frees 2.87 eV. The atoms then move, by 2.7 amu^½ Å in mass-weighted distance, and give 1.13 eV to phonons, so the emission peaks at 1.74 eV. Of that relaxation, 0.38 eV is the correction for the cell's size, mostly for the ions' polarisation beyond it. The motion and its forces are only those within the cell. By the forces that set off that motion, the phonons' mean energy is 91 meV, and so the Huang–Rhys factor is 12. That makes the band 0.76 eV wide at half its height in the cold, and 0.78 eV at 300 K. The two states' parabolas cross 0.67 eV up, which is the classical barrier to capture without light. Any error in HSE06's gap passes into these energies. Stiff modes rule the phonons' mean energy, so the Huang–Rhys factor is a lower bound. This isn't the light of a transition within Mo's own d or f shells, which wasn't calculated. The hole is taken from its band's edge, though by this method it first traps itself in this crystal, by 0.81 eV, which would lower the zero-phonon line by as much. In our tests of an earlier version of this method in GaN, emission peaks were 0.15 to 0.9 eV too low, or 4 to 26% of its gap.", "Where Mo has a partly filled d or f shell, its levels are less sure, since r²SCAN misplaces such a shell. No run was made at a negative charge, since the search stops where PBEsol shows no level of the defect's own for more electrons, so such a state isn't ruled out.", "O₂ is taken as no richer than at 1000 K and 1 bar, and all else is at 0 K. With the Fermi level less than 2.42 eV above the valence-band top its energy is below zero, so it would form until it had pushed the Fermi level back.", "HSE06 often makes so wide a gap too narrow, by a few tenths of an eV or, in the widest, by over 2 eV, so levels may lie further from one edge or both than is given, and one just inside the true gap may be missed. The edges' error also passes into the formation energies of charged states, and of those with a shallow or localised carrier.", "The chemical potentials rest on energies at 0 K in r²SCAN, by our DFT code, of the elements, the host and any competing phases, each relaxed within its symmetry and searched for lower magnetic states in small cells. Those phases were picked from lists of known and predicted crystals by earlier calculations and learned potentials' estimates, so one may have been missed. Unmeasured cells that seem to be only the host with a little of the guest weren't counted.", "The formation energy depends only on the difference between the two chemical potentials, and other pairs may give the same."], "on HSE06": ["Our DFT code then relaxed the perfect cell and three of the defect's structures in HSE06, on the same lattice. The perfect cell's atoms moved by up to 0.06 Å, which gained 0.86 eV, and the defect's structures were given the same moves beforehand. The valence-band top and the gap of 5.58 eV are HSE06's by our DFT code for the crystal's own cell, whose atoms were relaxed likewise, but on a k-mesh and with its symmetry kept. That widened the gap by 0.10 eV.", "At each structure's end our DFT code searched for a lower electronic state, with the net spin free. The atoms were held in that search, so it can miss a state that is lower only once they have moved. For the states that count it found none more than 0.03 eV lower.", "With r²SCAN, VASP also relaxed the states that are stable or nearly so in a larger supercell, of 162 atoms whose images lie 14.3 Å apart, and corrected them likewise. That changed their energies by +0.06 eV at +2, +0.01 eV at +1 and −0.02 eV at 0. HSE06 wasn't run in that cell, and its energies at those charges are given the same changes. Any other charge takes the change of the nearest one that was repeated.", "As the Fermi level rises through the gap, the defect's charge goes from +2 to +1, then 0. (+2/+1) lies 2.64 eV above the valence-band top and 2.95 eV below the conduction-band bottom. (+1/0) lies 3.90 eV above the valence-band top and 1.68 eV below the conduction-band bottom. No negative state was found to be stable in the gap.", "Counting from the valence-band top, the study from r²SCAN's energies, in HSE06's gap of 5.49 eV on r²SCAN's structure, has (+2/+1) at 2.87 eV; (+1/0) at 4.11 eV.", "At a charge of +2, it has 4 O at 1.75 Å, where Ge had 4 O at 1.72 Å. At a charge of +1, with one unpaired electron and 73% of the atoms' spin on one Mo, it has 4 O at 1.81 Å, where Ge had 4 O at 1.72 Å. At a charge of 0, with two unpaired electrons and 77% of the atoms' spin on one Mo, it has 4 O at 1.89 Å, where Ge had 4 O at 1.72 Å.", "The defect's own relaxation in HSE06 gained 0.02 eV at +2, 0.01 eV at +1 and 0.02 eV at 0.", "At a charge of +2 the defect can capture an electron from the conduction-band bottom, which frees 2.95 eV. The atoms then move, by 2.6 amu^½ Å in mass-weighted distance, and give 1.18 eV to phonons, so the emission peaks at 1.77 eV. Of that relaxation, 0.30 eV is the correction for the cell's size, mostly for the ions' polarisation beyond it. The motion and its forces are only those within the cell. By the forces that set off that motion, the phonons' mean energy is 101 meV, and so the Huang–Rhys factor is 12. That makes the band 0.81 eV wide at half its height in the cold, and 0.83 eV at 300 K. The two states' parabolas cross 0.67 eV up, which is the classical barrier to capture without light. Any error in HSE06's gap passes into these energies. Stiff modes rule the phonons' mean energy, so the Huang–Rhys factor is a lower bound. This isn't the light of a transition within Mo's own d or f shells, which wasn't calculated. This hybrid's light, as it's calculated here, wasn't checked against measurement.", "Where Mo has a partly filled d or f shell, its levels are less sure, since its starting structures and spins come from semilocal functionals, and a hybrid too can misplace such a shell. No run was made at a negative charge, since the search stops where PBEsol shows no level of the defect's own for more electrons, so such a state isn't ruled out.", "HSE06 often makes so wide a gap too narrow, by a few tenths of an eV or, in the widest, by over 2 eV, so levels may lie further from one edge or both than is given, and one just inside the true gap may be missed."], "on DD-RSH-CAM": ["Our DFT code then relaxed the perfect cell and three of the defect's structures in DD-RSH-CAM, on the same lattice. The perfect cell's atoms moved by up to 0.12 Å, which gained 3.44 eV, and the defect's structures were given the same moves beforehand. The valence-band top and the gap of 8.38 eV are DD-RSH-CAM's by our DFT code for the crystal's own cell, whose atoms were relaxed likewise, but on a k-mesh and with its symmetry kept. That widened the gap by 0.43 eV. DD-RSH-CAM's share of exact exchange falls from 100% at short range to 34% at long range, which is the inverse of the crystal's electronic permittivity, and is half way between at 0.3 Å.", "At each structure's end our DFT code searched for a lower electronic state, with the net spin free. The atoms were held in that search, so it can miss a state that is lower only once they have moved. For the states that count it found none more than 0.03 eV lower.", "With r²SCAN, VASP also relaxed the states that are stable or nearly so in a larger supercell, of 162 atoms whose images lie 14.3 Å apart, and corrected them likewise. That changed their energies by +0.06 eV at +2, +0.01 eV at +1 and −0.02 eV at 0. DD-RSH-CAM wasn't run in that cell, and its energies at those charges are given the same changes. Any other charge takes the change of the nearest one that was repeated.", "As the Fermi level rises through the gap, the defect's charge goes from +2 to +1, then 0. (+2/+1) lies 3.84 eV above the valence-band top and 4.54 eV below the conduction-band bottom. (+1/0) lies 5.09 eV above the valence-band top and 3.29 eV below the conduction-band bottom. No negative state was found to be stable in the gap.", "Counting from the valence-band top, the study from r²SCAN's energies, in HSE06's gap of 5.5 eV, has (+2/+1) at 2.87 eV; (+1/0) at 4.11 eV. That puts (+2/+1) 2.61 eV and (+1/0) 1.38 eV below HSE06's conduction-band bottom.", "At a charge of +2, it has 4 O at 1.73 Å, where Ge had 4 O at 1.70 Å. At a charge of +1, with one unpaired electron and 75% of the atoms' spin on one Mo, it has 4 O at 1.80 Å, where Ge had 4 O at 1.70 Å. At a charge of 0, with two unpaired electrons and 79% of the atoms' spin on one Mo, it has 4 O at 1.87 Å, where Ge had 4 O at 1.70 Å.", "The defect's own relaxation in DD-RSH-CAM gained 0.05 eV at +2, 0.02 eV at +1 and 0.04 eV at 0.", "At a charge of +2 the defect can capture an electron from the conduction-band bottom, which frees 4.54 eV. The atoms then move, by 2.6 amu^½ Å in mass-weighted distance, and give 1.27 eV to phonons, so the emission peaks at 3.27 eV. Of that relaxation, 0.31 eV is the correction for the cell's size, mostly for the ions' polarisation beyond it. The motion and its forces are only those within the cell. By the forces that set off that motion, the phonons' mean energy is 114 meV, and so the Huang–Rhys factor is 11. That makes the band 0.90 eV wide at half its height in the cold, and 0.91 eV at 300 K. The two states' parabolas cross 2.1 eV up, which is the classical barrier to capture without light. Any error in DD-RSH-CAM's gap passes into these energies. Stiff modes rule the phonons' mean energy, so the Huang–Rhys factor is a lower bound. This isn't the light of a transition within Mo's own d or f shells, which wasn't calculated. This hybrid's light, as it's calculated here, wasn't checked against measurement.", "Where Mo has a partly filled d or f shell, its levels are less sure, since its starting structures and spins come from semilocal functionals, and a hybrid too can misplace such a shell. No run was made at a negative charge, since the search stops where PBEsol shows no level of the defect's own for more electrons, so such a state isn't ruled out.", "In our tests on oxides of Zn, Cd or main-group metals, DD-RSH-CAM's gap was usually wider than the measured one, in nine of them by 0.7 eV on average. So this gap may be too wide, and levels may lie nearer one edge or both than is given."]}, "run_times": ["HSE06 single point, with a search for lower states, in our DFT code, 2 runs (72 atoms): 205 to 871 s each on 8 vCPUs (AMD EPYC).", "HSE06 relaxation, with a search for lower states, in our DFT code, 4 runs (72 atoms): 194 to 2,264 s each on 8 vCPUs (AMD EPYC, Intel Xeon).", "HSE06 band edges of the host in our DFT code (9 atoms): 13 s on 16 vCPUs (AMD EPYC).", "HSE06 relaxation of the host's own cell in our DFT code (9 atoms): 27 s on 8 vCPUs (AMD EPYC).", "HSE06 band edges of the host in our DFT code (9 atoms): 71 s on 8 vCPUs (Intel Xeon).", "DD-RSH-CAM single point, with a search for lower states, in our DFT code, 2 runs (72 atoms): 363 to 2,250 s each on 8 vCPUs (AMD EPYC, Intel Xeon).", "DD-RSH-CAM relaxation, with a search for lower states, in our DFT code, 4 runs (72 atoms): 320 to 1,252 s each on 8 vCPUs (AMD EPYC).", "DD-RSH-CAM band edges of the host in our DFT code (9 atoms): 24 s on 16 vCPUs (AMD EPYC).", "DD-RSH-CAM relaxation of the host's own cell in our DFT code (9 atoms): 123 s on 8 vCPUs (Intel Xeon).", "DD-RSH-CAM band edges of the host in our DFT code (9 atoms): 52 s on 8 vCPUs (Intel Xeon).", "HSE06 single point of a reference in our DFT code, 2 runs (1 to 2 atoms): 20 to 21 s each on 8 vCPUs (AMD EPYC).", "r²SCAN single point, with a search for lower states, in our DFT code, 4 runs (72 atoms): 39 to 89 s each on 8 vCPUs (AMD EPYC, Intel Xeon).", "r²SCAN single point of a reference in our DFT code, 2 runs (1 to 2 atoms): 4 s each on 8 vCPUs (AMD EPYC).", "G₀W₀ of the host in our DFT code (9 atoms): 6 s on 16 vCPUs (AMD EPYC).", "G₀W₀ of a doped supercell in our DFT code (72 atoms): 89 s on 16 vCPUs (Intel Xeon)."]}